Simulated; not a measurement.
{"material": "CrB on diamond(001)", "family": "contacts to diamond", "design": {"semiconductor": "diamond", "face": "(001)", "contact": "CrB", "termination": null}, "name": "CrB on diamond(001)", "semiconductor": "diamond", "semiconductor_face": "(001)", "contact": "CrB", "contact_structure": "relaxed from COD 9008948", "contact_space_group": "Cmcm", "spin": "none, so any magnetic order is left out", "terminating_element": null, "segregated_element": null, "method": "Periodic cells of alternating semiconductor and contact, each with two interfaces and its own orientation of the contact, which takes the strain. The learned potential PET-MAD chose each cell's endings and arrangement. Our DFT code then relaxed all but the semiconductor's middle in r²SCAN (PAW, 480 eV). A barrier joins r²SCAN's Fermi level to the bulk's HSE06 band edges through the electrostatic potential in that middle, with spin–orbit coupling in the valence edge. It and the interface energy are means of the cell's two interfaces. The interface energy is against the bulk semiconductor and the strained contact, whose strain energy is the learned potential's, at the chemical potentials given, which are in the middle of any range that is left free, and against the pure element for any added atoms. That with no reservoir has each cell at the potentials that favour it least, of those that the two crystals allow. A relaxation has settled once its forces are under 0.12 eV/Å and the next step promises under 0.03 eV, or once they are under 0.35 eV/Å and two steps have gained under 0.03 eV.", "check_against_measurements": {"summary": "This method failed its comparison with measurements on such contacts. Against published hole barriers of 38 contacts on bare or terminated diamond, it was 0.62 eV off (root mean square), and 0.31 eV too high on average. The difference between two contacts or terminations was 0.66 eV off, which ties with the 0.67 eV of predicting none. Compounds and interface energies are unchecked. That comparison came before terminated faces were made to keep their order, and a rerun of most of those cases was no better. The calculated gap is 5.30 eV, against a measured 5.47 (as quoted by Baumann and Nemanich, Journal of Applied Physics 83, 2072, 1998). So these values are this method's, and aren't known to be a real contact's.", "properties": {}}, "notes": ["every interface is clean and at 0 K; the search lets the outer 3 to 4 Å of each crystal mix, which for a reactive metal can take up most or all of the contact, as that may be only 11 Å thick", "the search is short and can miss the lowest arrangement, and the barriers have no image lowering or band bending", "the k-mesh is shifted to leave out the zone's centre, so states at a band's very edge aren't sampled; a negative barrier means that the Fermi level lies in the band, and its size is rough", "VASP supplied the band edges' small steps from the k-mesh to the true extrema, and the spin–orbit shift"], "electron_barrier_eV": 4.37, "hole_barrier_eV": 0.93, "hse06_band_gap_eV": 5.3, "interface_energy_J_per_m2": 4.77, "interface_energy_with_no_reservoir_J_per_m2": 4.95, "values_are": "means over the cells", "cells_without_a_result": 0, "barrier_standard_error_eV": 0.13, "barrier_standard_error_is": "from these cells' scatter", "chemical_potentials_against_the_elements_eV": {"C": 0.0, "Cr": -0.54, "B": -0.54}, "cells": [{"contact_face": "(111)", "contact_strains_percent": [3.0, -0.8], "area_angstrom2": 50.7, "formula": "C160B42Cr42", "electron_barrier_eV": 4.11, "hole_barrier_eV": 1.19, "interface_energy_J_per_m2": 4.81, "k_mesh": [6, 4, 1], "largest_force_eV_per_angstrom": 0.241, "relaxation_settled": true, "thickest_mixed_layer_angstrom": 0.0, "contact_atoms": 84, "contact_atoms_over_3.6_angstrom_from_the_semiconductors": 60, "structure_from_the_learned_potential": {"lattice_angstrom": [[-5.035, 0.0, 0.0], [-2.518, -10.071, 0.0], [-1.761, -0.437, 32.406]], "species": ["B", "B", "B", "Cr", "Cr", "Cr", "Cr", "Cr", "Cr", "B", "B", "B", "B", "B", "B", "Cr", "Cr", "Cr", "Cr", "Cr", "Cr", "B", "B", "B", "C", "C", "C", "C", "C", "C", "C", "C", "C", "C", "C", "C", "C", "C", "C", "C", "C", "C", "C", "C", "C", "C", "C", "C", "C", "C", "C", "C", "C", "C", "C", "C", "C", "C", "C", "C", "C", "C", "C", "C", "C", "C", "C", "C", "C", "C", "C", "C", "C", "C", "C", "C", "C", "C", "C", "C", "C", "C", "C", "C", "C", "C", "C", "C", "C", "C", "C", "C", "C", "C", "C", "C", "C", "C", "C", "C", "C", "C", "C", "C", "C", "C", "C", "C", "C", "C", "C", "C", "C", "C", "C", "C", "C", "C", "C", "C", "C", "C", "C", "C", "C", "C", "C", "C", "C", "C", "C", "C", "C", "C", "C", "C", "C", "C", "C", "C", "C", "C", "C", "C", "C", "C", "C", "C", "C", "C", "C", "C", "C", "C", "C", "C", "C", "C", "C", "C", "C", "C", "C", "C", "C", "C", "C", "C", "C", "C", "C", "C", "C", "C", "C", "C", "C", "C", "C", "C", "C", "C", "C", "C", "B", "B", "B", "Cr", "Cr", "Cr", "Cr", "Cr", "Cr", "B", "B", "B", "B", "B", "B", "Cr", "Cr", "Cr", "Cr", "Cr", "Cr", "B", "B", "B", "B", "B", "B", "Cr", "Cr", "Cr", "Cr", "Cr", "Cr", "B", "B", "B", "B", "B", "B", "Cr", "Cr", "Cr", "Cr", "Cr", "Cr", "B", "B", "B", "B", "B", "B", "Cr", "Cr", "Cr", "Cr", "Cr", "Cr", "B", "B", "B"], "cartesian_positions_angstrom": [[-2.894, -9.377, -13.962], [-5.386, -6.011, -13.938], [-2.886, -2.663, -13.934], [-2.093, -4.714, -13.792], [-4.614, -1.364, -13.782], [-4.611, -8.073, -13.766], [-4.57, -4.025, -13.384], [-2.059, -7.382, -13.357], [-2.069, -0.681, -13.359], [-6.335, -9.444, -13.261], [-1.286, -2.736, -13.25], [-3.777, -6.057, -13.197], [-1.168, -4.016, -12.02], [-3.73, -7.329, -11.984], [-3.729, -0.596, -11.976], [-2.971, -9.405, -11.836], [-5.454, -6.078, -11.778], [-2.854, -2.732, -11.698], [-5.456, -8.699, -11.533], [-5.347, -2.03, -11.533], [-2.844, -5.263, -11.41], [-4.715, -4.057, -11.172], [-2.213, -0.674, -11.143], [-2.351, -7.452, -10.967], [-2.503, -8.682, -9.827], [-2.546, -3.712, -9.805], [-2.471, -1.37, -9.777], [-5.022, -3.374, -9.74], [-2.512, -6.38, -9.738], [-5.07, -6.74, -9.732], [-5.02, -1.666, -9.663], [-5.032, -8.346, -9.65], [-1.277, -3.732, -8.96], [-3.753, -1.31, -8.929], [-3.79, -6.358, -8.928], [-3.766, -8.743, -8.927], [-3.761, -3.703, -8.912], [-6.302, -8.749, -8.906], [-6.308, -6.354, -8.894], [-1.244, -1.339, -8.887], [-1.252, 0.003, -8.06], [-6.289, -10.067, -8.06], [-3.803, -5.031, -8.072], [-6.282, -5.034, -8.059], [-3.736, -2.516, -7.948], [-3.75, -7.553, -7.939], [-1.279, -2.54, -7.95], [-6.34, -7.547, -7.925], [-2.527, -5.044, -7.16], [-5.031, -10.066, -7.154], [-7.55, -10.067, -7.149], [-5.035, -5.034, -7.148], [-5.04, -7.557, -7.087], [-5.029, -2.523, -7.098], [-2.511, -2.522, -7.07], [-2.528, -7.551, -7.053], [-5.038, -1.25, -6.231], [-5.032, -3.787, -6.23], [-2.513, -3.798, -6.227], [-5.038, -6.285, -6.225], [-2.522, -6.279, -6.212], [-2.511, -1.246, -6.221], [-5.036, -8.823, -6.23], [-2.518, -8.825, -6.213], [-1.257, -3.79, -5.334], [-3.776, -1.256, -5.339], [-3.781, -6.285, -5.332], [-1.256, -1.249, -5.33], [-3.772, -3.788, -5.341], [-6.294, -6.289, -5.335], [-3.778, -8.818, -5.336], [-6.292, -8.82, -5.334], [-3.777, -7.555, -4.449], [-6.294, -7.556, -4.448], [-3.777, -2.524, -4.453], [-1.258, -2.52, -4.454], [-3.775, -0.0, -4.448], [-1.259, 0.006, -4.448], [-3.779, -5.034, -4.446], [-1.258, -5.04, -4.444], [-5.036, -10.071, -3.561], [-5.036, -7.553, -3.561], [-5.036, -5.036, -3.561], [-2.518, -10.071, -3.561], [-2.518, -7.553, -3.561], [-2.518, -5.036, -3.561], [-2.518, -2.518, -3.561], [-5.036, -2.518, -3.561], [-5.036, -8.812, -2.67], [-5.036, -6.294, -2.67], [-5.036, -3.777, -2.67], [-2.518, -8.812, -2.67], [-2.518, -6.294, -2.67], [-2.518, -3.777, -2.67], [-2.518, -1.259, -2.67], [-5.036, -1.259, -2.67], [-1.259, -1.259, -1.78], [-3.777, -8.812, -1.78], [-3.777, -6.294, -1.78], [-3.777, -1.259, -1.78], [-6.294, -8.812, -1.78], [-6.294, -6.294, -1.78], [-1.259, -3.777, -1.78], [-3.777, -3.777, -1.78], [-3.777, -10.071, -0.89], [-3.777, -7.553, -0.89], [-3.777, -5.036, -0.89], [-3.777, 0.0, -0.89], [-6.294, -7.553, -0.89], [-6.294, -5.036, -0.89], [-1.259, -2.518, -0.89], [-3.777, -2.518, -0.89], [-5.036, -2.518, 0.0], [-2.518, -10.071, 0.0], [-2.518, -7.553, 0.0], [-2.518, -2.518, 0.0], [-5.036, -10.071, 0.0], [-5.036, -7.553, 0.0], [-5.036, -5.036, 0.0], [-2.518, -5.036, 0.0], [-5.036, -1.259, 0.89], [-2.518, -8.812, 0.89], [-2.518, -6.294, 0.89], [-2.518, -1.259, 0.89], [-5.036, -8.812, 0.89], [-5.036, -6.294, 0.89], [-5.036, -3.777, 0.89], [-2.518, -3.777, 0.89], [-3.777, -3.777, 1.78], [-3.777, -1.259, 1.78], [-6.294, -8.812, 1.78], [-1.259, -3.777, 1.78], [-1.259, -1.259, 1.78], [-3.777, -8.812, 1.78], [-3.777, -6.294, 1.78], [-6.294, -6.294, 1.78], [-3.777, -2.518, 2.67], [-6.294, -10.071, 2.67], [-6.294, -7.553, 2.67], [-1.259, -2.518, 2.67], [-3.777, -10.071, 2.67], [-3.777, -7.553, 2.67], [-3.777, -5.036, 2.67], [-1.259, -5.036, 2.67], [-2.518, -5.036, 3.561], [-2.518, -2.518, 3.561], [-5.036, -10.071, 3.561], [-5.036, -5.036, 3.561], [-5.036, -2.518, 3.561], [-2.518, -10.071, 3.561], [-2.518, -7.553, 3.561], [-5.036, -7.553, 3.561], [-5.026, -6.298, 4.407], [-2.527, -1.256, 4.417], [-2.511, -6.295, 4.433], [-5.042, -1.255, 4.426], [-2.512, -8.816, 4.479], [-5.036, -3.778, 4.479], [-2.521, -3.774, 4.481], [-5.032, -8.815, 4.489], [-6.249, -6.301, 5.27], [-3.802, -6.301, 5.279], [-1.296, -1.261, 5.285], [-3.764, -1.246, 5.289], [-1.264, -3.779, 5.39], [-6.307, -8.814, 5.397], [-3.781, -3.784, 5.392], [-3.748, -8.818, 5.394], [-3.789, -2.447, 6.226], [-6.276, -7.496, 6.23], [-6.28, -5.094, 6.241], [-1.27, -0.072, 6.245], [-3.788, -5.107, 6.258], [-1.286, -2.467, 6.258], [-3.763, -7.497, 6.262], [-3.763, -0.046, 6.291], [-2.519, -5.486, 6.983], [-5.053, -2.13, 6.997], [-2.48, -7.102, 7.068], [-5.036, -7.477, 7.079], [-5.047, -0.405, 7.076], [-2.562, -2.423, 7.116], [-2.49, -0.06, 7.136], [-5.046, -5.172, 7.163], [-5.2, -6.402, 8.306], [-2.823, -3.123, 8.476], [-2.841, -9.801, 8.509], [-4.709, -8.591, 8.747], [-4.72, -1.759, 8.858], [-2.107, -5.177, 8.873], [-2.182, -1.059, 9.03], [-2.098, -7.781, 9.117], [-4.583, -4.456, 9.167], [-1.305, -3.198, 9.304], [-3.826, -6.536, 9.322], [-6.383, -9.845, 9.352], [-3.777, -7.808, 10.533], [-3.749, -1.058, 10.581], [-1.219, -4.422, 10.592], [-2.966, -3.117, 10.688], [-5.496, -6.482, 10.692], [-2.982, -9.841, 10.717], [-2.946, -5.793, 11.104], [-5.457, -2.432, 11.114], [-5.461, -9.151, 11.13], [-2.15, -1.133, 11.265], [-2.168, -7.856, 11.274], [-4.661, -4.49, 11.296], [-2.099, -2.421, 12.519], [-7.138, -9.137, 12.521], [-4.619, -5.786, 12.52], [-3.819, -1.107, 12.698], [-3.826, -7.822, 12.691], [-1.304, -4.464, 12.702], [-3.791, -3.789, 13.098], [-1.277, -0.438, 13.091], [-6.311, -7.151, 13.085], [-5.522, -2.482, 13.259], [-5.524, -9.195, 13.259], [-3.005, -5.84, 13.259], [-5.461, -3.763, 14.508], [-2.943, -0.405, 14.506], [-2.944, -7.121, 14.507], [-2.156, -2.453, 14.66], [-7.191, -9.166, 14.66], [-4.673, -5.811, 14.662], [-2.125, -5.138, 15.081], [-4.642, -1.78, 15.078], [-4.643, -8.494, 15.08], [-3.855, -3.83, 15.233], [-1.337, -0.472, 15.23], [-6.372, -7.185, 15.234], [-3.792, -5.11, 16.481], [-1.275, -1.753, 16.478], [-6.311, -8.466, 16.483], [-5.52, -3.796, 16.647], [-3.007, -0.445, 16.641], [-3.005, -7.153, 16.657], [-5.491, -6.482, 17.051], [-2.979, -3.127, 17.039], [-2.977, -9.841, 17.037], [-2.178, -5.168, 17.22], [-4.699, -1.814, 17.218], [-4.698, -8.519, 17.221]]}, "structure_relaxed_in_r2scan": {"lattice_angstrom": [[-5.035, 0.0, 0.0], [-2.518, -10.071, 0.0], [-1.629, -0.246, 32.395]], "species": ["B", "B", "B", "Cr", "Cr", "Cr", "Cr", "Cr", "Cr", "B", "B", "B", "B", "B", "B", "Cr", "Cr", "Cr", "Cr", "Cr", "Cr", "B", "B", "B", "C", "C", "C", "C", "C", "C", "C", "C", "C", "C", "C", "C", "C", "C", "C", "C", "C", "C", "C", "C", "C", "C", "C", "C", "C", "C", "C", "C", "C", "C", "C", "C", "C", "C", "C", "C", "C", "C", "C", "C", "C", "C", "C", "C", "C", "C", "C", "C", "C", "C", "C", "C", "C", "C", "C", "C", "C", "C", "C", "C", "C", "C", "C", "C", "C", "C", "C", "C", "C", "C", "C", "C", "C", "C", "C", "C", "C", "C", "C", "C", "C", "C", "C", "C", "C", "C", "C", "C", "C", "C", "C", "C", "C", "C", "C", "C", "C", "C", "C", "C", "C", "C", "C", "C", "C", "C", "C", "C", "C", "C", "C", "C", "C", "C", "C", "C", "C", "C", "C", "C", "C", "C", "C", "C", "C", "C", "C", "C", "C", "C", "C", "C", "C", "C", "C", "C", "C", "C", "C", "C", "C", "C", "C", "C", "C", "C", "C", "C", "C", "C", "C", "C", "C", "C", "C", "C", "C", "C", "C", "C", "B", "B", "B", "Cr", "Cr", "Cr", "Cr", "Cr", "Cr", "B", "B", "B", "B", "B", "B", "Cr", "Cr", "Cr", "Cr", "Cr", "Cr", "B", "B", "B", "B", "B", "B", "Cr", "Cr", "Cr", "Cr", "Cr", "Cr", "B", "B", "B", "B", "B", "B", "Cr", "Cr", "Cr", "Cr", "Cr", "Cr", "B", "B", "B", "B", "B", "B", "Cr", "Cr", "Cr", "Cr", "Cr", "Cr", "B", "B", "B"], "cartesian_positions_angstrom": [[-2.965, -9.458, -13.948], [-5.453, -6.092, -13.939], [-2.948, -2.741, -13.93], [-2.163, -4.797, -13.779], [-4.689, -1.444, -13.769], [-4.674, -8.157, -13.758], [-4.626, -4.109, -13.36], [-2.132, -7.452, -13.368], [-2.132, -0.749, -13.344], [-6.408, -9.542, -13.251], [-1.349, -2.812, -13.216], [-3.853, -6.148, -13.203], [-1.262, -4.118, -12.008], [-3.806, -7.41, -11.978], [-3.812, -0.694, -11.971], [-3.03, -9.44, -11.825], [-5.55, -6.168, -11.829], [-2.952, -2.796, -11.737], [-5.559, -8.757, -11.524], [-5.415, -2.11, -11.426], [-2.933, -5.39, -11.393], [-4.821, -4.205, -11.166], [-2.307, -0.72, -11.151], [-2.389, -7.485, -10.995], [-2.497, -8.64, -9.801], [-2.569, -3.782, -9.845], [-2.48, -1.315, -9.775], [-5.032, -3.64, -9.767], [-2.513, -6.411, -9.717], [-5.054, -6.756, -9.726], [-5.03, -1.434, -9.715], [-5.015, -8.343, -9.666], [-1.288, -3.773, -8.976], [-3.758, -1.272, -8.947], [-3.788, -6.356, -8.906], [-3.758, -8.74, -8.918], [-3.78, -3.743, -8.929], [-6.288, -8.746, -8.906], [-6.302, -6.363, -8.89], [-1.252, -1.297, -8.906], [-1.257, 0.019, -8.054], [-6.279, -10.047, -8.057], [-3.797, -5.046, -8.052], [-6.293, -5.051, -8.057], [-3.762, -2.521, -7.995], [-3.748, -7.551, -7.934], [-1.273, -2.54, -7.996], [-6.321, -7.552, -7.924], [-2.525, -5.045, -7.154], [-5.031, -10.061, -7.149], [-7.548, -10.063, -7.155], [-5.041, -5.043, -7.149], [-5.034, -7.556, -7.081], [-5.035, -2.528, -7.125], [-2.519, -2.517, -7.113], [-2.519, -7.551, -7.061], [-5.036, -1.257, -6.247], [-5.037, -3.787, -6.242], [-2.522, -3.786, -6.244], [-5.038, -6.289, -6.219], [-2.517, -6.284, -6.213], [-2.515, -1.252, -6.237], [-5.034, -8.818, -6.221], [-2.515, -8.821, -6.216], [-1.262, -3.778, -5.352], [-3.778, -1.256, -5.351], [-3.776, -6.283, -5.331], [-1.257, -1.255, -5.35], [-3.779, -3.78, -5.35], [-6.294, -6.281, -5.329], [-3.776, -8.825, -5.334], [-6.293, -8.823, -5.332], [-3.777, -7.555, -4.451], [-6.294, -7.553, -4.45], [-3.777, -2.518, -4.457], [-1.258, -2.518, -4.457], [-3.776, -0.006, -4.448], [-1.258, -0.005, -4.448], [-3.778, -5.03, -4.448], [-1.258, -5.027, -4.448], [-5.036, -10.071, -3.561], [-5.036, -7.553, -3.561], [-5.036, -5.036, -3.561], [-2.518, -10.071, -3.561], [-2.518, -7.553, -3.561], [-2.518, -5.036, -3.561], [-2.518, -2.518, -3.561], [-5.036, -2.518, -3.561], [-5.036, -8.812, -2.67], [-5.036, -6.294, -2.67], [-5.036, -3.777, -2.67], [-2.518, -8.812, -2.67], [-2.518, -6.294, -2.67], [-2.518, -3.777, -2.67], [-2.518, -1.259, -2.67], [-5.036, -1.259, -2.67], [-1.259, -1.259, -1.78], [-3.777, -8.812, -1.78], [-3.777, -6.294, -1.78], [-3.777, -1.259, -1.78], [-6.294, -8.812, -1.78], [-6.294, -6.294, -1.78], [-1.259, -3.777, -1.78], [-3.777, -3.777, -1.78], [-3.777, -10.071, -0.89], [-3.777, -7.553, -0.89], [-3.777, -5.036, -0.89], [-3.777, 0.0, -0.89], [-6.294, -7.553, -0.89], [-6.294, -5.036, -0.89], [-1.259, -2.518, -0.89], [-3.777, -2.518, -0.89], [-5.036, -2.518, 0.0], [-2.518, -10.071, 0.0], [-2.518, -7.553, 0.0], [-2.518, -2.518, 0.0], [-5.036, -10.071, 0.0], [-5.036, -7.553, 0.0], [-5.036, -5.036, 0.0], [-2.518, -5.036, 0.0], [-5.036, -1.259, 0.89], [-2.518, -8.812, 0.89], [-2.518, -6.294, 0.89], [-2.518, -1.259, 0.89], [-5.036, -8.812, 0.89], [-5.036, -6.294, 0.89], [-5.036, -3.777, 0.89], [-2.518, -3.777, 0.89], [-3.777, -3.777, 1.78], [-3.777, -1.259, 1.78], [-6.294, -8.812, 1.78], [-1.259, -3.777, 1.78], [-1.259, -1.259, 1.78], [-3.777, -8.812, 1.78], [-3.777, -6.294, 1.78], [-6.294, -6.294, 1.78], [-3.777, -2.518, 2.67], [-6.294, -10.071, 2.67], [-6.294, -7.553, 2.67], [-1.259, -2.518, 2.67], [-3.777, -10.071, 2.67], [-3.777, -7.553, 2.67], [-3.777, -5.036, 2.67], [-1.259, -5.036, 2.67], [-2.518, -5.036, 3.561], [-2.518, -2.518, 3.561], [-5.036, -10.071, 3.561], [-5.036, -5.036, 3.561], [-5.036, -2.518, 3.561], [-2.518, -10.071, 3.561], [-2.518, -7.553, 3.561], [-5.036, -7.553, 3.561], [-5.034, -6.296, 4.405], [-2.518, -1.259, 4.438], [-2.518, -6.292, 4.425], [-5.037, -1.252, 4.447], [-2.51, -8.811, 4.474], [-5.038, -3.785, 4.481], [-2.519, -3.786, 4.479], [-5.03, -8.806, 4.485], [-6.266, -6.297, 5.268], [-3.806, -6.299, 5.273], [-1.274, -1.258, 5.318], [-3.764, -1.24, 5.319], [-1.27, -3.794, 5.386], [-6.299, -8.799, 5.389], [-3.779, -3.796, 5.382], [-3.751, -8.805, 5.381], [-3.782, -2.479, 6.23], [-6.282, -7.489, 6.228], [-6.295, -5.099, 6.241], [-1.254, -0.039, 6.256], [-3.795, -5.112, 6.256], [-1.274, -2.5, 6.274], [-3.761, -7.494, 6.242], [-3.748, -0.008, 6.301], [-2.534, -5.499, 6.999], [-5.038, -2.335, 7.043], [-2.495, -7.091, 7.062], [-5.034, -7.444, 7.053], [-5.037, -0.156, 7.095], [-2.554, -2.459, 7.104], [-2.467, -0.004, 7.17], [-5.055, -5.207, 7.143], [-5.159, -6.377, 8.33], [-2.726, -3.068, 8.476], [-2.739, -9.658, 8.497], [-4.627, -8.479, 8.732], [-4.66, -1.678, 8.761], [-1.994, -5.111, 8.856], [-2.086, -0.994, 9.07], [-2.007, -7.7, 9.164], [-4.52, -4.426, 9.16], [-1.223, -3.1, 9.299], [-3.748, -6.457, 9.314], [-6.298, -9.749, 9.341], [-3.703, -7.719, 10.537], [-3.69, -0.984, 10.549], [-1.147, -4.323, 10.582], [-2.905, -3.045, 10.672], [-5.423, -6.412, 10.701], [-2.932, -9.755, 10.694], [-2.881, -5.709, 11.092], [-5.386, -2.351, 11.101], [-5.394, -9.07, 11.113], [-2.091, -1.055, 11.262], [-2.103, -7.774, 11.273], [-4.591, -4.408, 11.281], [-2.032, -2.329, 12.512], [-7.075, -9.049, 12.515], [-4.55, -5.687, 12.523], [-3.755, -1.011, 12.679], [-3.757, -7.728, 12.684], [-1.23, -4.369, 12.69], [-3.726, -3.694, 13.088], [-1.212, -0.346, 13.085], [-6.249, -7.056, 13.071], [-5.457, -2.388, 13.25], [-5.463, -9.104, 13.253], [-2.938, -5.747, 13.255], [-5.395, -3.662, 14.501], [-2.879, -0.308, 14.499], [-2.88, -7.022, 14.503], [-2.09, -2.354, 14.654], [-7.126, -9.068, 14.658], [-4.609, -5.71, 14.656], [-2.06, -5.047, 15.071], [-4.578, -1.689, 15.073], [-4.576, -8.404, 15.072], [-3.789, -3.736, 15.229], [-1.273, -0.382, 15.227], [-6.306, -7.093, 15.225], [-3.723, -5.011, 16.475], [-1.211, -1.656, 16.478], [-6.247, -8.367, 16.474], [-5.455, -3.698, 16.643], [-2.941, -0.349, 16.64], [-2.936, -7.059, 16.657], [-5.429, -6.386, 17.045], [-2.913, -3.033, 17.048], [-2.92, -9.744, 17.038], [-2.111, -5.065, 17.213], [-4.636, -1.714, 17.215], [-4.636, -8.426, 17.205]]}}, {"contact_face": "(130)", "contact_strains_percent": [-3.0, -3.7], "area_angstrom2": 31.7, "formula": "C90B30Cr28", "electron_barrier_eV": 4.45, "hole_barrier_eV": 0.85, "interface_energy_J_per_m2": 4.5, "k_mesh": [6, 6, 1], "largest_force_eV_per_angstrom": 0.277, "relaxation_settled": true, "thickest_mixed_layer_angstrom": 0.8, "contact_atoms": 58, "contact_atoms_over_3.6_angstrom_from_the_semiconductors": 34, "structure_from_the_learned_potential": {"lattice_angstrom": [[2.518, 5.035, 0.0], [-5.035, 2.518, 0.0], [-1.183, -1.572, 30.794]], "species": ["B", "B", "Cr", "Cr", "Cr", "Cr", "B", "B", "B", "B", "Cr", "Cr", "Cr", "Cr", "B", "B", "C", "C", "C", "B", "C", "C", "C", "C", "C", "C", "C", "C", "C", "C", "C", "C", "C", "C", "C", "C", "C", "C", "C", "C", "C", "C", "C", "C", "C", "C", "C", "C", "C", "C", "C", "C", "C", "C", "C", "C", "C", "C", "C", "C", "C", "C", "C", "C", "C", "C", "C", "C", "C", "C", "C", "C", "C", "C", "C", "C", "C", "C", "C", "C", "C", "C", "C", "C", "C", "C", "C", "C", "C", "C", "C", "C", "C", "C", "C", "C", "C", "C", "C", "C", "C", "C", "C", "B", "C", "C", "C", "C", "B", "B", "Cr", "Cr", "Cr", "Cr", "B", "B", "B", "B", "Cr", "Cr", "Cr", "Cr", "B", "B", "B", "B", "Cr", "Cr", "Cr", "Cr", "B", "B", "B", "B", "Cr", "Cr", "Cr", "Cr", "B", "B", "B", "B", "Cr", "Cr", "Cr", "Cr", "B", "B"], "cartesian_positions_angstrom": [[-0.134, 5.29, -11.419], [-1.385, 2.794, -11.393], [0.515, 1.844, -11.162], [1.776, 4.357, -11.157], [-3.304, 2.171, -10.905], [-2.06, 4.677, -10.875], [-1.463, 1.257, -10.647], [-0.168, 3.737, -10.588], [-3.222, 3.697, -9.42], [-1.928, 6.228, -9.401], [-0.123, 5.284, -9.219], [-0.128, 0.54, -9.17], [-1.341, 2.734, -9.024], [1.104, 3.034, -8.869], [-2.05, 4.736, -8.53], [-3.41, 2.287, -8.416], [1.192, 4.834, -7.922], [0.041, 2.579, -7.139], [-2.529, 2.481, -7.122], [-5.018, 2.537, -7.093], [-2.635, 5.012, -7.104], [0.129, 5.035, -7.037], [-2.571, 3.754, -6.273], [0.025, 1.327, -6.25], [-0.036, 3.783, -6.24], [-2.499, 6.247, -6.241], [-2.492, 1.264, -6.242], [-1.276, 3.778, -5.351], [1.262, 3.768, -5.323], [-1.25, 6.276, -5.333], [-3.786, 3.777, -5.324], [-1.242, 1.282, -5.334], [-3.784, 2.512, -4.458], [-1.266, 2.524, -4.456], [-3.774, 5.034, -4.446], [-1.258, 5.031, -4.452], [1.269, 5.038, -4.454], [0.0, 5.036, -3.561], [-2.518, 2.518, -3.561], [-2.518, 5.036, -3.561], [0.0, 0.0, -3.561], [0.0, 2.518, -3.561], [0.0, 6.294, -2.67], [-2.518, 3.777, -2.67], [-2.518, 6.294, -2.67], [0.0, 1.259, -2.67], [0.0, 3.777, -2.67], [1.259, 3.777, -1.78], [-1.259, 1.259, -1.78], [-1.259, 3.777, -1.78], [-1.259, 6.294, -1.78], [-3.777, 3.777, -1.78], [1.259, 5.036, -0.89], [-1.259, 2.518, -0.89], [-1.259, 5.036, -0.89], [-3.777, 2.518, -0.89], [1.259, 2.518, -0.89], [-2.518, 5.036, 0.0], [0.0, 0.0, 0.0], [0.0, 2.518, 0.0], [0.0, 5.036, 0.0], [-2.518, 2.518, 0.0], [-2.518, 6.294, 0.89], [0.0, 1.259, 0.89], [0.0, 3.777, 0.89], [-2.518, 1.259, 0.89], [-2.518, 3.777, 0.89], [-1.259, 3.777, 1.78], [-1.259, 6.294, 1.78], [-3.777, 3.777, 1.78], [1.259, 3.777, 1.78], [-1.259, 1.259, 1.78], [-1.259, 5.036, 2.67], [-3.777, 2.518, 2.67], [1.259, 2.518, 2.67], [1.259, 5.036, 2.67], [-1.259, 2.518, 2.67], [0.0, 2.518, 3.561], [0.0, 5.036, 3.561], [-2.518, 2.518, 3.561], [-2.518, 5.036, 3.561], [0.0, 0.0, 3.561], [-2.515, 3.775, 4.449], [-0.009, 6.3, 4.453], [-2.52, 6.29, 4.455], [-0.002, 3.775, 4.456], [-0.002, 1.256, 4.446], [-3.776, 3.771, 5.333], [1.256, 3.778, 5.341], [-1.272, 6.295, 5.36], [-1.259, 1.266, 5.349], [-1.259, 3.773, 5.342], [-3.778, 5.024, 6.211], [-1.28, 5.016, 6.223], [-3.777, 2.525, 6.227], [1.262, 5.053, 6.23], [-1.255, 2.525, 6.253], [-2.543, 4.999, 7.119], [-0.05, 5.042, 7.123], [-4.999, 2.561, 7.139], [0.013, 2.502, 7.157], [-2.528, 2.515, 7.174], [0.131, 3.777, 7.916], [-2.509, 6.285, 7.997], [-0.045, 6.281, 8.005], [-2.636, 3.785, 8.008], [0.08, 1.253, 8.052], [1.183, 3.986, 8.819], [-0.852, 6.53, 9.336], [-2.03, 4.031, 9.436], [-1.422, 0.731, 9.771], [-0.186, 3.214, 9.948], [-4.005, 3.54, 9.947], [-2.715, 6.025, 10.2], [-0.891, 5.075, 10.293], [-2.144, 2.558, 10.313], [2.365, 5.061, 11.502], [1.11, 2.503, 11.538], [-0.777, 6.626, 11.769], [-2.057, 4.094, 11.781], [0.416, 4.434, 12.032], [-0.84, 1.914, 12.04], [-3.972, 3.48, 12.29], [-2.712, 6.012, 12.331], [0.493, 5.974, 13.489], [-0.766, 3.458, 13.49], [2.386, 5.033, 13.742], [1.121, 2.509, 13.746], [-2.691, 2.845, 14.005], [-1.431, 5.364, 14.009], [-0.801, 1.9, 14.26], [0.46, 4.418, 14.258], [-1.367, 6.904, 15.457], [-2.625, 4.387, 15.456], [0.526, 5.958, 15.706], [-0.732, 3.44, 15.706], [0.485, 1.258, 15.974], [1.743, 3.776, 15.974], [-2.658, 2.829, 16.226], [-1.4, 5.346, 16.227], [1.808, 5.318, 17.417], [0.548, 2.799, 17.418], [-1.334, 6.889, 17.678], [-2.594, 4.37, 17.679], [-1.378, 2.187, 17.944], [-0.112, 4.706, 17.938], [0.518, 1.241, 18.187], [1.775, 3.759, 18.186]]}, "structure_relaxed_in_r2scan": {"lattice_angstrom": [[2.518, 5.035, 0.0], [-5.035, 2.518, 0.0], [-1.182, -1.546, 30.887]], "species": ["B", "B", "Cr", "Cr", "Cr", "Cr", "B", "B", "B", "B", "Cr", "Cr", "Cr", "Cr", "B", "B", "C", "C", "C", "B", "C", "C", "C", "C", "C", "C", "C", "C", "C", "C", "C", "C", "C", "C", "C", "C", "C", "C", "C", "C", "C", "C", "C", "C", "C", "C", "C", "C", "C", "C", "C", "C", "C", "C", "C", "C", "C", "C", "C", "C", "C", "C", "C", "C", "C", "C", "C", "C", "C", "C", "C", "C", "C", "C", "C", "C", "C", "C", "C", "C", "C", "C", "C", "C", "C", "C", "C", "C", "C", "C", "C", "C", "C", "C", "C", "C", "C", "C", "C", "C", "C", "C", "C", "B", "C", "C", "C", "C", "B", "B", "Cr", "Cr", "Cr", "Cr", "B", "B", "B", "B", "Cr", "Cr", "Cr", "Cr", "B", "B", "B", "B", "Cr", "Cr", "Cr", "Cr", "B", "B", "B", "B", "Cr", "Cr", "Cr", "Cr", "B", "B", "B", "B", "Cr", "Cr", "Cr", "Cr", "B", "B"], "cartesian_positions_angstrom": [[-0.187, 5.294, -11.447], [-1.428, 2.796, -11.422], [0.479, 1.843, -11.198], [1.732, 4.352, -11.191], [-3.36, 2.181, -10.918], [-2.132, 4.679, -10.893], [-1.502, 1.261, -10.661], [-0.221, 3.742, -10.61], [-3.285, 3.71, -9.441], [-1.987, 6.222, -9.462], [-0.173, 5.306, -9.254], [-0.18, 0.522, -9.193], [-1.392, 2.735, -9.064], [1.045, 3.055, -8.911], [-2.07, 4.768, -8.516], [-3.457, 2.306, -8.383], [1.145, 4.853, -7.937], [0.06, 2.584, -7.14], [-2.552, 2.484, -7.113], [-4.982, 2.523, -7.128], [-2.615, 4.99, -7.09], [0.108, 5.044, -7.024], [-2.564, 3.746, -6.264], [0.019, 1.321, -6.268], [-0.046, 3.784, -6.243], [-2.505, 6.245, -6.257], [-2.497, 1.267, -6.236], [-1.282, 3.777, -5.345], [1.265, 3.77, -5.339], [-1.255, 6.272, -5.343], [-3.79, 3.774, -5.333], [-1.241, 1.284, -5.342], [-3.786, 2.507, -4.456], [-1.262, 2.527, -4.45], [-3.776, 5.032, -4.451], [-1.259, 5.031, -4.451], [1.269, 5.038, -4.465], [0.0, 5.036, -3.561], [-2.518, 2.518, -3.561], [-2.518, 5.036, -3.561], [0.0, 0.0, -3.561], [0.0, 2.518, -3.561], [0.0, 6.294, -2.67], [-2.518, 3.777, -2.67], [-2.518, 6.294, -2.67], [0.0, 1.259, -2.67], [0.0, 3.777, -2.67], [1.259, 3.777, -1.78], [-1.259, 1.259, -1.78], [-1.259, 3.777, -1.78], [-1.259, 6.294, -1.78], [-3.777, 3.777, -1.78], [1.259, 5.036, -0.89], [-1.259, 2.518, -0.89], [-1.259, 5.036, -0.89], [-3.777, 2.518, -0.89], [1.259, 2.518, -0.89], [-2.518, 5.036, 0.0], [0.0, 0.0, 0.0], [0.0, 2.518, 0.0], [0.0, 5.036, 0.0], [-2.518, 2.518, 0.0], [-2.518, 6.294, 0.89], [0.0, 1.259, 0.89], [0.0, 3.777, 0.89], [-2.518, 1.259, 0.89], [-2.518, 3.777, 0.89], [-1.259, 3.777, 1.78], [-1.259, 6.294, 1.78], [-3.777, 3.777, 1.78], [1.259, 3.777, 1.78], [-1.259, 1.259, 1.78], [-1.259, 5.036, 2.67], [-3.777, 2.518, 2.67], [1.259, 2.518, 2.67], [1.259, 5.036, 2.67], [-1.259, 2.518, 2.67], [0.0, 2.518, 3.561], [0.0, 5.036, 3.561], [-2.518, 2.518, 3.561], [-2.518, 5.036, 3.561], [0.0, 0.0, 3.561], [-2.516, 3.773, 4.443], [-0.001, 6.294, 4.456], [-2.521, 6.297, 4.449], [-0.002, 3.776, 4.451], [-0.002, 1.26, 4.45], [-3.771, 3.776, 5.328], [1.258, 3.779, 5.345], [-1.269, 6.296, 5.34], [-1.263, 1.264, 5.356], [-1.26, 3.775, 5.344], [-3.775, 5.026, 6.21], [-1.28, 5.024, 6.217], [-3.774, 2.525, 6.221], [1.263, 5.049, 6.235], [-1.255, 2.522, 6.251], [-2.539, 5.002, 7.126], [-0.048, 5.046, 7.119], [-5.012, 2.57, 7.14], [0.012, 2.504, 7.148], [-2.518, 2.512, 7.17], [0.106, 3.782, 7.911], [-2.479, 6.304, 8.008], [-0.042, 6.28, 7.993], [-2.599, 3.779, 7.988], [0.087, 1.262, 8.046], [1.157, 3.987, 8.818], [-0.914, 6.472, 9.274], [-2.039, 3.998, 9.414], [-1.443, 0.718, 9.805], [-0.189, 3.26, 10.01], [-4.043, 3.538, 9.972], [-2.723, 6.013, 10.201], [-0.893, 5.096, 10.35], [-2.135, 2.555, 10.342], [2.358, 5.069, 11.522], [1.089, 2.518, 11.552], [-0.772, 6.642, 11.8], [-2.063, 4.103, 11.792], [0.4, 4.471, 12.074], [-0.86, 1.941, 12.089], [-3.99, 3.499, 12.323], [-2.724, 6.032, 12.354], [0.469, 5.999, 13.537], [-0.791, 3.482, 13.53], [2.367, 5.052, 13.773], [1.105, 2.532, 13.775], [-2.724, 2.87, 14.052], [-1.464, 5.384, 14.047], [-0.823, 1.925, 14.3], [0.437, 4.44, 14.3], [-1.397, 6.927, 15.511], [-2.658, 4.412, 15.511], [0.503, 5.983, 15.743], [-0.753, 3.464, 15.749], [0.446, 1.284, 16.036], [1.701, 3.801, 16.035], [-2.692, 2.855, 16.266], [-1.431, 5.371, 16.27], [1.774, 5.344, 17.479], [0.513, 2.828, 17.479], [-1.362, 6.91, 17.729], [-2.623, 4.395, 17.736], [-1.417, 2.22, 18.002], [-0.153, 4.74, 18.009], [0.485, 1.268, 18.24], [1.741, 3.787, 18.245]]}}, {"contact_face": "(010)", "contact_strains_percent": [-3.0, -3.1], "area_angstrom2": 31.7, "formula": "C102B34Cr32", "electron_barrier_eV": 4.54, "hole_barrier_eV": 0.75, "interface_energy_J_per_m2": 5.0, "k_mesh": [6, 6, 1], "largest_force_eV_per_angstrom": 0.264, "relaxation_settled": true, "thickest_mixed_layer_angstrom": 0.1, "contact_atoms": 66, "contact_atoms_over_3.6_angstrom_from_the_semiconductors": 38, "structure_from_the_learned_potential": {"lattice_angstrom": [[2.518, 5.035, 0.0], [-5.035, 2.518, 0.0], [-1.896, -1.883, 35.048]], "species": ["Cr", "Cr", "Cr", "Cr", "B", "B", "B", "B", "B", "B", "B", "B", "Cr", "Cr", "Cr", "Cr", "C", "B", "C", "C", "C", "C", "C", "C", "C", "C", "C", "C", "C", "C", "C", "C", "C", "C", "C", "C", "C", "C", "C", "C", "C", "C", "C", "C", "C", "C", "C", "C", "C", "C", "C", "C", "C", "C", "C", "C", "C", "C", "C", "C", "C", "C", "C", "C", "C", "C", "C", "C", "C", "C", "C", "C", "C", "C", "C", "C", "C", "C", "C", "C", "C", "C", "C", "C", "C", "C", "C", "C", "C", "C", "C", "C", "C", "C", "C", "C", "C", "C", "C", "C", "C", "C", "C", "C", "C", "C", "C", "C", "C", "C", "C", "C", "C", "C", "C", "C", "C", "C", "B", "C", "Cr", "Cr", "Cr", "Cr", "B", "B", "B", "B", "B", "B", "B", "B", "Cr", "Cr", "Cr", "Cr", "Cr", "Cr", "Cr", "Cr", "B", "B", "B", "B", "B", "B", "B", "B", "Cr", "Cr", "Cr", "Cr", "Cr", "Cr", "Cr", "Cr", "B", "B", "B", "B", "B", "B", "B", "B", "Cr", "Cr", "Cr", "Cr"], "cartesian_positions_angstrom": [[-4.522, 3.141, -13.202], [-2.028, 1.892, -13.201], [-0.758, 4.423, -13.192], [-3.252, 5.664, -13.192], [1.141, 5.035, -12.605], [-0.124, 2.523, -12.599], [-2.644, 3.782, -12.529], [-1.385, 6.296, -12.492], [-0.765, 1.253, -11.623], [0.532, 3.786, -11.612], [-3.278, 2.525, -11.53], [-2.008, 5.031, -11.516], [-1.347, 3.212, -10.885], [-3.932, 4.334, -10.838], [-2.637, 6.841, -10.721], [-0.088, 5.773, -10.728], [-0.639, 1.198, -10.04], [0.358, 3.802, -9.954], [-1.278, 6.286, -8.96], [-3.311, 3.809, -8.879], [-1.699, 3.742, -8.836], [-1.351, 1.232, -8.839], [1.328, 3.802, -8.832], [-3.722, 2.518, -8.091], [-1.306, 5.031, -8.068], [-3.674, 5.05, -8.014], [-1.335, 2.504, -8.011], [1.259, 5.031, -7.99], [0.01, 2.503, -7.168], [-5.01, 2.554, -7.138], [-0.018, 5.004, -7.128], [-2.528, 2.474, -7.081], [-2.49, 5.077, -7.075], [0.001, 3.752, -6.25], [0.016, 1.27, -6.243], [-2.508, 3.776, -6.226], [-0.019, 6.269, -6.222], [-2.498, 6.322, -6.219], [1.264, 3.786, -5.341], [-1.258, 1.25, -5.349], [-1.253, 3.765, -5.343], [-3.763, 3.78, -5.344], [-1.256, 6.292, -5.322], [1.259, 2.516, -4.454], [-1.259, 2.512, -4.454], [1.26, 5.037, -4.45], [-3.776, 2.52, -4.446], [-1.26, 5.029, -4.446], [0.0, 5.036, -3.561], [-2.518, 2.518, -3.561], [-2.518, 5.036, -3.561], [0.0, 0.0, -3.561], [0.0, 2.518, -3.561], [0.0, 6.294, -2.67], [-2.518, 3.777, -2.67], [-2.518, 6.294, -2.67], [0.0, 1.259, -2.67], [0.0, 3.777, -2.67], [1.259, 3.777, -1.78], [-1.259, 1.259, -1.78], [-1.259, 3.777, -1.78], [-1.259, 6.294, -1.78], [-3.777, 3.777, -1.78], [1.259, 5.036, -0.89], [-1.259, 2.518, -0.89], [-1.259, 5.036, -0.89], [-3.777, 2.518, -0.89], [1.259, 2.518, -0.89], [-2.518, 5.036, 0.0], [0.0, 0.0, 0.0], [0.0, 2.518, 0.0], [0.0, 5.036, 0.0], [-2.518, 2.518, 0.0], [-2.518, 6.294, 0.89], [0.0, 1.259, 0.89], [0.0, 3.777, 0.89], [-2.518, 1.259, 0.89], [-2.518, 3.777, 0.89], [-1.259, 3.777, 1.78], [-1.259, 6.294, 1.78], [-3.777, 3.777, 1.78], [1.259, 3.777, 1.78], [-1.259, 1.259, 1.78], [-1.259, 5.036, 2.67], [-3.777, 2.518, 2.67], [1.259, 2.518, 2.67], [1.259, 5.036, 2.67], [-1.259, 2.518, 2.67], [0.0, 2.518, 3.561], [0.0, 5.036, 3.561], [-2.518, 2.518, 3.561], [-2.518, 5.036, 3.561], [0.0, 0.0, 3.561], [-0.002, 1.26, 4.433], [-0.008, 3.782, 4.449], [-2.52, 3.771, 4.455], [-2.522, 6.286, 4.448], [-2.516, 1.266, 4.452], [-3.798, 3.758, 5.327], [1.253, 3.779, 5.323], [-1.244, 1.286, 5.326], [-1.254, 3.794, 5.36], [-1.268, 6.287, 5.351], [1.273, 5.076, 6.178], [-3.792, 4.999, 6.185], [-3.799, 2.494, 6.239], [-1.238, 2.553, 6.243], [-1.252, 5.038, 6.275], [-2.521, 2.52, 7.09], [0.096, 5.057, 7.122], [-2.599, 5.031, 7.113], [2.459, 5.04, 7.175], [0.05, 2.53, 7.191], [-2.454, 1.294, 7.937], [-2.956, 6.262, 7.943], [-2.611, 3.754, 7.942], [0.467, 3.817, 7.982], [-0.02, 1.265, 8.063], [-0.911, 6.328, 9.058], [-1.896, 3.718, 9.144], [-3.871, 3.263, 9.83], [-1.388, 1.817, 9.836], [-0.159, 4.345, 9.943], [-2.615, 5.735, 9.992], [1.762, 5.038, 10.616], [0.494, 2.533, 10.632], [-0.736, 6.312, 10.715], [-2.03, 3.78, 10.725], [-0.134, 1.268, 11.594], [1.127, 3.79, 11.635], [-1.39, 5.049, 11.702], [-2.642, 2.525, 11.706], [0.516, 5.672, 12.294], [-2.024, 6.948, 12.295], [-3.295, 4.416, 12.303], [-0.753, 3.149, 12.305], [1.129, 3.786, 13.939], [-1.39, 5.045, 13.946], [-0.13, 1.268, 13.94], [-2.648, 2.527, 13.949], [-3.278, 4.415, 14.585], [-0.76, 3.157, 14.584], [-2.019, 6.933, 14.583], [0.498, 5.674, 14.582], [-2.649, 5.674, 15.61], [-0.13, 4.415, 15.609], [-3.908, 3.156, 15.611], [-1.389, 1.897, 15.61], [-2.019, 3.786, 16.256], [0.498, 2.528, 16.253], [-0.761, 6.304, 16.256], [1.757, 5.045, 16.253], [-2.648, 5.674, 17.897], [-0.13, 4.415, 17.895], [-3.907, 3.156, 17.898], [-1.39, 1.896, 17.895], [-2.02, 3.785, 18.54], [0.499, 2.525, 18.539], [-0.761, 6.303, 18.541], [1.758, 5.044, 18.54], [-1.39, 5.044, 19.566], [1.128, 3.786, 19.565], [-2.649, 2.526, 19.568], [-0.132, 1.267, 19.567], [-0.76, 3.156, 20.202], [-3.279, 4.415, 20.21], [0.498, 5.674, 20.205], [-2.019, 6.932, 20.212]]}, "structure_relaxed_in_r2scan": {"lattice_angstrom": [[2.518, 5.035, 0.0], [-5.035, 2.518, 0.0], [-1.89, -1.886, 35.095]], "species": ["Cr", "Cr", "Cr", "Cr", "B", "B", "B", "B", "B", "B", "B", "B", "Cr", "Cr", "Cr", "Cr", "C", "B", "C", "C", "C", "C", "C", "C", "C", "C", "C", "C", "C", "C", "C", "C", "C", "C", "C", "C", "C", "C", "C", "C", "C", "C", "C", "C", "C", "C", "C", "C", "C", "C", "C", "C", "C", "C", "C", "C", "C", "C", "C", "C", "C", "C", "C", "C", "C", "C", "C", "C", "C", "C", "C", "C", "C", "C", "C", "C", "C", "C", "C", "C", "C", "C", "C", "C", "C", "C", "C", "C", "C", "C", "C", "C", "C", "C", "C", "C", "C", "C", "C", "C", "C", "C", "C", "C", "C", "C", "C", "C", "C", "C", "C", "C", "C", "C", "C", "C", "C", "C", "B", "C", "Cr", "Cr", "Cr", "Cr", "B", "B", "B", "B", "B", "B", "B", "B", "Cr", "Cr", "Cr", "Cr", "Cr", "Cr", "Cr", "Cr", "B", "B", "B", "B", "B", "B", "B", "B", "Cr", "Cr", "Cr", "Cr", "Cr", "Cr", "Cr", "Cr", "B", "B", "B", "B", "B", "B", "B", "B", "Cr", "Cr", "Cr", "Cr"], "cartesian_positions_angstrom": [[-4.508, 3.138, -13.199], [-2.016, 1.888, -13.205], [-0.746, 4.432, -13.195], [-3.243, 5.675, -13.198], [1.152, 5.039, -12.589], [-0.112, 2.526, -12.595], [-2.626, 3.786, -12.526], [-1.373, 6.298, -12.477], [-0.748, 1.264, -11.612], [0.531, 3.785, -11.607], [-3.256, 2.529, -11.522], [-1.998, 5.034, -11.502], [-1.337, 3.204, -10.9], [-3.909, 4.34, -10.874], [-2.64, 6.867, -10.785], [-0.083, 5.764, -10.764], [-0.653, 1.242, -10.044], [0.398, 3.803, -9.958], [-1.277, 6.296, -8.95], [-3.315, 3.811, -8.868], [-1.703, 3.744, -8.852], [-1.332, 1.233, -8.824], [1.321, 3.803, -8.812], [-3.734, 2.525, -8.079], [-1.316, 5.037, -8.069], [-3.694, 5.048, -8.011], [-1.336, 2.504, -8.014], [1.265, 5.036, -7.986], [0.002, 2.522, -7.162], [-5.013, 2.546, -7.13], [-0.024, 5.016, -7.138], [-2.533, 2.48, -7.084], [-2.503, 5.064, -7.075], [-0.009, 3.776, -6.249], [0.011, 1.272, -6.251], [-2.525, 3.773, -6.215], [-0.015, 6.275, -6.222], [-2.5, 6.31, -6.22], [1.259, 3.789, -5.348], [-1.256, 1.251, -5.349], [-1.263, 3.764, -5.343], [-3.78, 3.786, -5.335], [-1.256, 6.292, -5.326], [1.259, 2.527, -4.454], [-1.258, 2.512, -4.453], [1.258, 5.038, -4.452], [-3.776, 2.52, -4.447], [-1.26, 5.029, -4.448], [0.0, 5.036, -3.561], [-2.518, 2.518, -3.561], [-2.518, 5.036, -3.561], [0.0, 0.0, -3.561], [0.0, 2.518, -3.561], [0.0, 6.294, -2.67], [-2.518, 3.777, -2.67], [-2.518, 6.294, -2.67], [0.0, 1.259, -2.67], [0.0, 3.777, -2.67], [1.259, 3.777, -1.78], [-1.259, 1.259, -1.78], [-1.259, 3.777, -1.78], [-1.259, 6.294, -1.78], [-3.777, 3.777, -1.78], [1.259, 5.036, -0.89], [-1.259, 2.518, -0.89], [-1.259, 5.036, -0.89], [-3.777, 2.518, -0.89], [1.259, 2.518, -0.89], [-2.518, 5.036, 0.0], [0.0, 0.0, 0.0], [0.0, 2.518, 0.0], [0.0, 5.036, 0.0], [-2.518, 2.518, 0.0], [-2.518, 6.294, 0.89], [0.0, 1.259, 0.89], [0.0, 3.777, 0.89], [-2.518, 1.259, 0.89], [-2.518, 3.777, 0.89], [-1.259, 3.777, 1.78], [-1.259, 6.294, 1.78], [-3.777, 3.777, 1.78], [1.259, 3.777, 1.78], [-1.259, 1.259, 1.78], [-1.259, 5.036, 2.67], [-3.777, 2.518, 2.67], [1.259, 2.518, 2.67], [1.259, 5.036, 2.67], [-1.259, 2.518, 2.67], [0.0, 2.518, 3.561], [0.0, 5.036, 3.561], [-2.518, 2.518, 3.561], [-2.518, 5.036, 3.561], [0.0, 0.0, 3.561], [-0.001, 1.26, 4.438], [0.002, 3.783, 4.448], [-2.518, 3.771, 4.456], [-2.516, 6.286, 4.451], [-2.52, 1.266, 4.456], [-3.794, 3.756, 5.331], [1.259, 3.774, 5.327], [-1.245, 1.285, 5.331], [-1.249, 3.787, 5.356], [-1.266, 6.286, 5.364], [1.274, 5.071, 6.178], [-3.79, 4.996, 6.192], [-3.804, 2.496, 6.246], [-1.235, 2.552, 6.247], [-1.252, 5.031, 6.275], [-2.515, 2.521, 7.095], [0.088, 5.053, 7.12], [-2.594, 5.021, 7.122], [2.456, 5.036, 7.178], [0.048, 2.524, 7.193], [-2.456, 1.289, 7.924], [-2.962, 6.26, 7.963], [-2.59, 3.752, 7.935], [0.461, 3.816, 7.979], [-0.018, 1.257, 8.062], [-0.862, 6.321, 9.07], [-1.913, 3.76, 9.156], [-3.861, 3.248, 9.875], [-1.382, 1.834, 9.899], [-0.134, 4.341, 9.986], [-2.597, 5.722, 10.011], [1.777, 5.035, 10.612], [0.519, 2.53, 10.635], [-0.729, 6.303, 10.718], [-2.007, 3.783, 10.724], [-0.116, 1.263, 11.589], [1.15, 3.785, 11.638], [-1.374, 5.045, 11.706], [-2.628, 2.522, 11.701], [0.531, 5.673, 12.31], [-2.007, 6.95, 12.304], [-3.277, 4.406, 12.317], [-0.734, 3.138, 12.314], [1.144, 3.786, 13.95], [-1.373, 5.042, 13.966], [-0.111, 1.268, 13.942], [-2.627, 2.525, 13.957], [-3.258, 4.414, 14.612], [-0.743, 3.155, 14.611], [-1.999, 6.931, 14.605], [0.515, 5.672, 14.608], [-2.631, 5.674, 15.633], [-0.113, 4.412, 15.634], [-3.889, 3.154, 15.631], [-1.372, 1.894, 15.631], [-2.001, 3.784, 16.285], [0.517, 2.524, 16.285], [-0.742, 6.302, 16.278], [1.776, 5.043, 16.276], [-2.63, 5.672, 17.929], [-0.113, 4.413, 17.926], [-3.889, 3.156, 17.924], [-1.372, 1.896, 17.923], [-2.001, 3.785, 18.576], [0.517, 2.524, 18.576], [-0.743, 6.303, 18.573], [1.776, 5.042, 18.571], [-1.37, 5.043, 19.596], [1.145, 3.785, 19.597], [-2.63, 2.524, 19.6], [-0.114, 1.266, 19.598], [-0.741, 3.154, 20.249], [-3.259, 4.413, 20.264], [0.515, 5.671, 20.239], [-2.001, 6.93, 20.255]]}}], "notes_on_the_results": {"notes": ["the search could add or remove atoms at the chemical potentials given, as if from a reservoir, and the interface energy includes what that gained; had the two crystals been their only source, with pure elements left over, the same cells would give 4.95 J/m², or less if those elements reacted in turn"]}, "run_times": ["structure search with the learned potential PET-MAD, 4 runs (148 to 244 atoms): 1,292 to 1,529 s each on 16 vCPUs (AMD EPYC).", "r²SCAN relaxation in our DFT code, 3 runs (148 to 244 atoms): 220 to 774 s each on 16 vCPUs (AMD EPYC, Intel Xeon).", "r²SCAN single point in our DFT code (244 atoms): 1,427 s on 16 vCPUs (AMD EPYC).", "r²SCAN single point in our DFT code, 2 runs (148 to 168 atoms): 196 to 349 s each on 16 vCPUs (Intel Xeon)."]}